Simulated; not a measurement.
{"formula": "Cs2PS4", "space_group": "P2_1/m", "property": "relaxed structure and formation energy", "method": {"name": "r²SCAN+rVV10", "program": "dft"}, "notes": ["A learned potential took the relaxation's first steps, and DFT finished it. No distortion of lower symmetry was looked for, except any that an order of spins or orbitals brings, so the crystal may be unstable against one.", "The hull is built from a list of measured and predicted phases of these elements, in the same method. Most of those were relaxed by a learned potential and then loosely by DFT, which in a few left the potential's cell as it was.", "The states at the Fermi level are averaged over about 0.1 eV.", "A label such as Cs1 counts that element's sites, in the structure's order.", "The formation energy is relative to bcc Cs, black P (measured enthalpies usually start from red P or else from white P, which lies higher) and orthorhombic S₈.", "Our list of phases has no other structure of this formula, so none was compared."], "caution": "Some of these results are doubtful; see the notes after them.", "values": {"formation_energy_eV_per_atom": -0.908, "energy_above_hull_meV_per_atom": 121, "cohesive_energy_eV_per_atom": 3.4, "band_gap_eV": 0.0, "states_at_fermi_level_per_eV_per_atom": 0.08, "unenhanced_sommerfeld_coefficient_mJ_per_K2_per_mol_of_atoms": 0.19, "density_g_per_cm3": 2.88, "volume_Å3_per_atom": 34.95, "magnetic_order": "none", "dimensions_of_bonding": 3, "is_polar": false, "nearest_neighbours_Å": {"P–S": 1.99, "Cs–S": 3.37}, "neighbours": {"Cs1": "7 S at 3.49 to 3.59 Å", "Cs2": "9 S at 3.37 to 4.11 Å", "P": "4 S (1 at 1.99, 1 at 2.02 and 2 at 2.08 Å)", "S1": "1 P at 1.99 Å and 4 Cs (2 at 3.37, 1 at 3.49 and 1 at 3.95 Å)", "S2": "1 P at 2.02 Å and 4 Cs (2 at 3.49, 1 at 3.51 and 1 at 3.67 Å)", "S3": "1 P at 2.08 Å and 4 Cs (3 at 3.50 to 3.62 and 1 at 4.11 Å)"}, "shortest_distances_of_other_pairs_Å": {"Cs–P": 4.05}, "lowest_mixture_of_other_formulas": [{"formula": "Cs4P2S9", "space_group": "C2/c", "share_of_atoms": 0.536, "formation_energy_eV_per_atom": -0.973, "structure_is_by_analogy": true}, {"formula": "Cs3PS4", "space_group": "Pnma", "share_of_atoms": 0.286, "formation_energy_eV_per_atom": -1.246, "structure_is_from": "OQMD"}, {"formula": "Cs2P2S6", "space_group": "Immm", "share_of_atoms": 0.179, "formation_energy_eV_per_atom": -0.851, "structure_is_from": "the Materials Project"}], "energy_above_that_mixture_meV_per_atom": 121}, "structure": {"cell": {"a": 7.44, "b": 5.801, "c": 11.548, "beta": 100.96}, "sites": [["Cs", "2e", 0.2296, 0.25, 0.4784], ["Cs", "2e", 0.2925, 0.25, 0.9391], ["P", "2e", 0.7272, 0.25, 0.7742], ["S", "2e", 0.826, 0.25, 0.9464], ["S", "2e", 0.9258, 0.25, 0.6772], ["S", "4f", 0.4694, 0.0056, 0.2754]], "relaxed_in": "r²SCAN+rVV10", "before_relaxation": {"source": "a calculated one from the Alexandria database", "space_group": "P2_1/m", "cell": {"a": 7.65, "b": 5.665, "c": 12.393, "beta": 96.32}, "sites": [["Cs", "2e", 0.2378, 0.25, 0.4826], ["Cs", "2e", 0.2446, 0.25, 0.9106], ["P", "2e", 0.7021, 0.25, 0.7613], ["S", "2e", 0.7719, 0.25, 0.9221], ["S", "2e", 0.9103, 0.25, 0.6733], ["S", "4f", 0.4864, 0.0072, 0.288]]}}, "notes_on_the_results": {"notes": ["The crystal's relaxation moved far from the starting structure.", "No moments survive from a start with parallel spins.", "Its electrons could fill whole bands, but these overlap the next by at least 1.70 eV."], "on_the_method": {"known_error": "On compounds with a large volume per atom in our tests, it missed measured formation enthalpies by 0.06 eV per atom and volumes by 1.7% on average. Its competing phases and elements may have used any of our builds. Put on one zero, their energies agreed within 0.13 meV per atom in nine of ten, but about one magnetic run in fifty ended in another state."}}, "run_times": {"relaxation_and_ground_state": ["The learned potential PET-MAD, first guess at the structure, which DFT may not use (14 atoms): 14 s on 4 vCPUs (AMD EPYC).", "r²SCAN+rVV10 single point (14 atoms, 18 k-points, spin-polarised): 18 s on 4 vCPUs (Intel Xeon).", "r²SCAN+rVV10 single point, 3 runs (14 atoms): from 4 s (72 k-points, spin-polarised, light settings) to 23 s (210 k-points) on 16 vCPUs, summing to 40 s.", "r²SCAN+rVV10 relaxation, 2 runs (14 atoms, 80 k-points): 15 s (2 steps) and 40 s (12 steps) on 16 vCPUs (Intel Xeon).", "r²SCAN+rVV10 single point with band energies (14 atoms, 120 k-points, bands at 162 k-points): 25 s on 16 vCPUs (Intel Xeon).", "Together these used 34 vCPU-minutes."]}}